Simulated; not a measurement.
{"formula": "CdS", "space_group": "P6_3mc", "property": "the electronic and static permittivities, Born charges and optical vibrations at Γ", "method": {"name": "the dielectric response, starting from the crystal as relaxed in RPBE", "program": "our DFT code", "run_in": "RPBE", "as_run": ["Our DFT code calculated the response to a field and the vibrations at Γ by perturbation theory in RPBE, for the relaxed crystal. The k-mesh may be coarse for the vibrations. It wasn't refined further, since a small error in their forces would change the static permittivity by under 4%."], "by_quantity": ["birefringence: RPBE, of the electrons alone, at long wavelengths; in size", "refractive index: RPBE, of the electrons alone, at long wavelengths"], "in_general": "Perturbation theory gives the electronic permittivity and, except in most magnets, the Born charges. Where it can't take the ground state's functional, another stands in. Harmonic vibrations give the ions' part. Against measurements, r²SCAN's electronic permittivity was typically 5% off (HSE06's 2%), at worst 31% high or 66% low, and the top frequency 3%. Across 120 crystals, r²SCAN's static permittivity was typically 4% off below 20, and 21% above. Our DFT code gives the electrons' response and force constants. A repeat uses VASP. Our own scripts take slopes where runs give only forces or Berry phases, impose symmetry and sum rules, find the modes, and apply Gonze and Lee's formulas.", "caveats": ["In our tests r²SCAN's ε∞ was 7% above measurement in GaAs, but 29% in Cu₂O, whose band edge has d states."]}, "notes": ["Our DFT code calculated the response to a field and the vibrations at Γ by perturbation theory in RPBE, for the relaxed crystal. The k-mesh may be coarse for the vibrations. It wasn't refined further, since a small error in their forces would change the static permittivity by under 4%."], "caution": "Some of these results are doubtful; see the notes after them.", "structure": {"cell": {"a": 4.254, "c": 6.919}, "sites": [["Cd", "2b", "1/3", "2/3", 0], ["S", "2b", "1/3", "2/3", 0.377]], "relaxed_in": "RPBE", "starting_structure": "a measured one from the Crystallography Open Database"}, "values": {"electronic_permittivity": 5.88, "static_permittivity": 10.4, "refractive_index": 2.425, "birefringence": 0.015, "lowest_optical_vibration_at_Γ_in_cm⁻¹": 45, "highest_vibration_at_Γ_without_the_longitudinal_shift_in_cm⁻¹": 268, "highest_vibration_at_Γ_with_the_longitudinal_shift_in_cm⁻¹": 270}, "notes_on_the_results": {"notes": ["Electronic permittivity ε∞, with the ions held: 5.86 in the plane of a and b and 5.93 along c, with a mean of 5.88. Well below the gap and above the vibrations, the mean gives a refractive index of 2.425, and the birefringence is 0.015, with the higher index for a field along c. In RPBE, whose gaps are usually too narrow, the least direct gap is only 1.20 eV, so the index and the figures that follow from it may be too large. In our tests r²SCAN's ε∞ was 7% above measurement in GaAs, but 29% in Cu₂O, whose band edge has d states.", "Born charges in e, as means over directions: Cd +2.25, S −2.25. For a shift and a field along c they are +2.31 and −2.31.", "Static permittivity, with the ions free and the cell held: 10.1 in the plane of a and b and 10.9 along c, with a mean of 10.4. Of the 4.52 that the ions add to the mean, 2.85 comes from the vibration at 205 cm⁻¹ (kinetic energy 78% S and 22% Cd) and 1.67 from that at 197 cm⁻¹ (78% S and 22% Cd). The polar vibrations' mean frequency, weighted by what each adds and taken over inverse squares, is 202 cm⁻¹.", "Optical vibrations at Γ, without the longitudinal shift, in cm⁻¹: 45 (×2), 125, 197*, 205* (×2), 217 (×2), 268. Those marked * are infrared-active. The lowest one's kinetic energy is 85% Cd and 15% S, and the highest one's 98% S. With the field that a long polar wave brings, the highest frequency in any direction is 270 cm⁻¹, and that vibration's kinetic energy is 78% S and 22% Cd."], "on_the_method": {"caveats": ["In RPBE, whose gaps are usually too narrow, the least direct gap is only 1.20 eV, so the index and the figures that follow from it may be too large."]}}, "run_times": {"this_calculation": ["Our DFT code, RPBE DFPT Γ-point phonons, permittivity and Born charges with their ground state (4 atoms, 320 k-points, 1,568-point k-mesh for the field's response in a reduced basis): 85 s on 4 vCPUs (Intel Xeon)."]}}